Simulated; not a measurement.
{"formula": "NaB3H8", "space_group": "Pmn2_1", "property": "band gap", "method": {"name": "HSE06, without phonons or spin–orbit coupling, but for the values that name the coupling", "program": "dft"}, "notes": ["HSE06's band edges were sought on its k-mesh, at points where the ground state's bands lie at or near their edges, and where its own levels pointed to a narrower gap. So a place that symmetry doesn't fix is usually taken from those bands, and is only rough.", "Coordinates of k are in the reciprocal axes of the conventional cell."], "caution": "The crystal's structure or ground state is in some doubt; see the notes after the results.", "values": {"band_gap_eV": 6.94, "gap_type": "indirect", "valence_top_at": "zone-boundary point k = (0, 0.5, 0)", "conduction_bottom_at": "near k = (0, 0.2, 0)", "least_direct_gap_eV": 7.05, "least_direct_gap_at": "Γ", "band_gap_with_spin_orbit_eV": 6.94}, "structure": {"cell": {"a": 7.587, "b": 5.768, "c": 4.394}, "sites": [["Na", "2a", 0, 0.0698, 0], ["B", "2a", 0, 0.496, 0.3828], ["B", "4b", 0.117, 0.7478, 0.5036], ["H", "2a", 0, 0.3206, 0.5338], ["H", "2a", 0, 0.4669, 0.1116], ["H", "4b", 0.1747, 0.7689, 0.7575], ["H", "4b", 0.1806, 0.5525, 0.4315], ["H", "4b", 0.1845, 0.8719, 0.3156]], "relaxed_in": "r²SCAN+rVV10", "starting_structure": "a measured one from the Crystallography Open Database"}, "ground_state": {"method": "r²SCAN+rVV10", "program": "dft", "energy_above_hull_meV_per_atom": 56, "band_gap_eV": 6.12, "magnetic_order": "none"}, "notes_on_the_results": {"notes": ["Spin–orbit coupling doesn't change the gap in r²SCAN on this structure, and so is taken not to change HSE06's.", "The remaining notes are on the crystal's structure and ground state.", "Its volume ends 8% smaller than in the measured structure from which it began, which is beyond the usual error."], "on_the_method": {"known_error": "In our tests on 19 crystals other than halides to which it gave over 6 eV, HSE06 missed the measured gap, mostly an edge of absorption, by 0.65 eV on average, and was usually too narrow."}}, "run_times": {"this_property": ["HSE06 single point with band energies (24 atoms, 32 k-points, bands at 2 k-points): 18 s on 16 vCPUs (AMD EPYC).", "r²SCAN single point, 2 runs (24 atoms): 11 s (48 k-points) and 23 s (200 k-points) on 4 vCPUs (AMD EPYC).", "r²SCAN single point with band energies (24 atoms, 48 k-points, bands at 87 k-points): 10 s on 16 vCPUs (AMD EPYC).", "r²SCAN single point with band energies (24 atoms, 48 k-points, bands at 25 k-points): 11 s on 4 vCPUs (AMD EPYC).", "r²SCAN+SOC single point with band energies (24 atoms, 48 k-points, with a search for the band edges over many further k-points): 26 s on 16 vCPUs (AMD EPYC).", "Together these used 17 vCPU-minutes.", "Of these, the runs added for a study of the band edges with spin–orbit coupling (methods run: r²SCAN, r²SCAN+SOC) used 13 vCPU-minutes.", "A calculation may also rest on runs that weren't added for it."]}}